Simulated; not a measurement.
{"formula": "Ba3Lu4O9", "space_group": "R3", "property": "spontaneous polarisation and its reversal", "method": {"name": "r²SCAN, by the Berry phase along a path from a relaxed non-polar structure, at 0 K", "program": "The DFT code, with our own scripts for that structure, the path, the branch and the barrier", "known_error": "In our tests on 22 ferroelectric phases, the polarisation at 0 K was typically 28% from the one measured at finite temperature and usually too high, by half or more in all five with barriers under 5 meV per atom. At worst it was 6.6 times the measured one in SrBi₂Ta₂O₉ and 3.5 times in Sn₂P₂S₆, or 1.9 and 2.3 times other published values, which we took up only after seeing those misses. No measurement tests the barrier or the field."}, "notes": ["The polarisation is the change from the reference, a non-polar structure halfway to the reversed crystal, on the one branch that the Berry phase follows over 5 points of a path from there to the crystal, which are interpolated and not relaxed. It is the charge that this route carries, and one that moves other atoms, or turns whole molecules, can give another size or the opposite sign.", "The reference was relaxed with its symmetry held, and is given with its own axes, origin and order of sites.", "The reference is the top of the path. Another route could be easier.", "The ideal field comes from the path's steepest slope of the energy against the polarisation, with the whole crystal turning over at once. Real crystals switch at far lower fields, by moving the walls between domains, if they don't break down first.", "The remaining notes are on the crystal's structure and ground state.", "The gap in r²SCAN is typically 20 to 30% too narrow, by our tests."], "values": {"spontaneous_polarisation_μC_per_cm2": 2.2, "switching_barrier_upper_bound_meV_per_atom": 1.6, "polar_well_depth_upper_bound_meV_per_atom": 1.6, "ideal_switching_field_upper_bound_MV_per_cm": 11.3, "its_components_along_the_axes_μC_per_cm2": {"c": 2.2}, "quanta_between_branches_μC_per_cm2": {"c": 154}, "shifts_along_the_polarisation_Å": {"Ba1": 0.02, "Ba2": 0.01, "Ba3": 0.07, "Lu1": 0.0, "Lu2": 0.01, "Lu3": 0.0, "Lu4": 0.01, "O1": 0.02, "O2": -0.01, "O3": -0.01}, "reference_band_gap_eV": 3.93, "reference_energy_above_the_crystal_meV_per_atom": 1.6, "reference_structure": {"space_group": "R-3", "cell": {"a": 6, "c": 24.883}, "sites": [["Ba", "3a", 0, 0, 0], ["Ba", "6c", 0, 0, 0.4189], ["Lu", "6c", 0, 0, 0.157], ["Lu", "6c", 0, 0, 0.2815], ["O", "9e", 0.5, 0, 0], ["O", "18f", 0.0136, 0.4452, 0.4448]]}}, "structure": {"cell": {"a": 5.999, "c": 24.866}, "sites": [["Ba", "3a", 0, 0, 0], ["Ba", "3a", 0, 0, 0.1617], ["Ba", "3a", 0, 0, 0.5829], ["Lu", "3a", 0, 0, 0.2987], ["Lu", "3a", 0, 0, 0.4234], ["Lu", "3a", 0, 0, 0.7373], ["Lu", "3a", 0, 0, 0.8623], ["O", "9b", 0.0009, 0.5413, 0.5808], ["O", "9b", 0.0137, 0.4429, 0.0247], ["O", "9b", 0.1133, 0.7645, 0.4684]], "relaxed_in": "r²SCAN", "starting_structure": "a calculated one from the Materials Project"}, "ground_state": {"method": "r²SCAN", "program": "dft", "energy_above_hull_meV_per_atom": 0, "magnetic_order": "none"}, "notes_on_the_results": {"notes": ["The shifts of the crystal's sites run from the reference to the crystal, and are measured from the mean of the O atoms. The largest shift in any direction is 0.25 Å, of O.", "The path has a gap at every point that was calculated.", "Another reference, in space group R32, lies 8.4 meV per atom above the crystal. Its unrelaxed path's barrier is 9.4 meV per atom. It gives the same polarisation."]}, "run_times": {"this_property": ["The learned potential PET-OMat, screening of polarisation-switching paths (16 atoms, 2 paths): 14 s on 4 vCPUs (Intel Xeon).", "r²SCAN relaxation (16 atoms, 49 k-points, 8 steps): 41 s on 16 vCPUs (AMD EPYC).", "r²SCAN relaxation (16 atoms, 49 k-points, 9 steps): 2.2 min on 4 vCPUs (AMD EPYC).", "r²SCAN single point (16 atoms, 196 k-points): 8 s on 16 vCPUs (Intel Xeon).", "r²SCAN single point (16 atoms, 196 k-points): 21 s on 4 vCPUs (AMD EPYC).", "r²SCAN single point with band energies (16 atoms, 49 k-points, bands at 50 k-points): 12 s on 16 vCPUs (AMD EPYC).", "r²SCAN single point with band energies, 3 runs (16 atoms, 49 k-points): from 7 s (bands at 3 k-points) to 34 s (bands at 39 k-points) on 4 vCPUs (AMD EPYC), summing to 51 s.", "r²SCAN single point with Berry-phase polarisation, 10 runs (16 atoms, 5×5×5 k-mesh): 34 s to 1.9 min each on 4 vCPUs (AMD EPYC), summing to 9.7 min.", "Together these used 69 vCPU-minutes."]}}